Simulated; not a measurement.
{"formula": "MgFe2O4", "space_group": "Fd-3m", "property": "lattice thermal conductivity", "of": {"temperature_K": 300}, "method": {"name": "the phonons' Boltzmann equation with three-phonon, four-phonon and isotope scattering but none by spins, and wave-like tunnelling between branches, on forces from r²SCAN+U", "program": "The DFT code, phono3py 4.13 and FourPhonon 1.3, with our own scripts for the force constants", "known_error": "In our test of r²SCAN near 300 K on 44 crystals that are bonded in three dimensions, it lay typically 13% above single crystals' measured values and 50% above polycrystals', and one in ten was off by a factor of 2. None of those was a metal or a magnet, or held hydrogen."}, "notes": ["The crystal is taken as perfectly ordered, and any mixing of its elements on one kind of site, as in a solid solution, would usually lower the conductivity, and greatly if their masses differ widely.", "The conductivity is a mean over directions, for the perfect lattice as it is at 0 K, whether or not that survives to this temperature.", "The force constants were fitted to the forces in 22 randomly displaced supercells, with Born charges found by perturbation theory with PBEsol+U, on the crystal as relaxed in that, with a U of 3.5 eV on Fe.", "The strongest bonds set the cubic forces' share, which says little of a loosely held atom.", "The carriers' medians are weighted by the heat that each mode carries, and that of the free path needn't be the product of the other two. These medians follow whichever modes still carry the heat, so more scattering can raise them.", "Branches are counted from the lowest at each wavevector.", "The phonons' mesh has 729 wavevectors, and a listed mode's share of the heat is that of all its equivalent wavevectors together. The modes nearest Γ also stand for the longer waves that the mesh misses, so their shares, and those of the lowest frequencies, depend on the mesh.", "Tunnelling between branches is in the conductivity, and is left out of the shares of the heat and of the medians.", "The grains' walls are taken to scatter every phonon.", "The heat capacity and the diffusivity too are the vibrations' alone.", "Wavevectors q are in the reciprocal axes of the conventional cell.", "The remaining notes are on the crystal's structure and ground state.", "A real form can lie above another if it is made at high pressure or temperature. DFT can also misrank two forms, as r²SCAN puts rutile above anatase, and hcp Co above bcc.", "In our tests on oxides, the gap in r²SCAN with a U missed measured ones by 0.5 eV on average, and was about as often too wide as too narrow.", "r²SCAN+U can choose the wrong magnetic order, or give one to a crystal that really has none."], "structure": {"origin_choice": 2, "cell": {"a": 8.468}, "sites": [["Mg", "8a", 0.125, 0.125, 0.125], ["Fe", "16d", 0.5, 0.5, 0.5], ["O", "32e", 0.26, 0.26, 0.26]], "relaxed_in": "r²SCAN+U (U = 2.5 eV on Fe)", "starting_structure": "a calculated one from the Materials Project"}, "values": {"conductivity_W_per_m_K": 22, "isotopically_pure_conductivity_W_per_m_K": 22, "conductivity_in_100_nm_grains_W_per_m_K": 9.5, "frequency_below_which_heat_is_carried_in_100_nm_grains_cm-1": {"50%": 107, "90%": 281}, "percent_of_heat_by_the_lowest_three_branches_in_100_nm_grains": 73, "lattice_thermal_diffusivity_mm2_per_s": 7.4, "isochoric_heat_capacity_MJ_per_m3_K": 2.9, "heat_carriers": {"median_free_path_nm": 150, "median_speed_km_per_s": 4.3, "median_lifetime_ps": 35, "percent_of_heat_capacity_that_carries_half_the_heat": 0.49}, "frequency_below_which_heat_is_carried_cm-1": {"50%": 64, "90%": 166}, "percent_of_heat_by_frequency_cm-1": {"0 to 50": 18, "50 to 100": 53, "100 to 150": 18, "150 to 200": 5, "200 to 250": 2, "250 to 300": 1, "over 300": 4}, "percent_of_heat_by_branch": {"1": 26, "2": 35, "3": 26, "4": 1, "5": 0, "6": 3, "7 to 42": 9}, "modes_that_carry_the_most_heat": [{"branch": 3, "at": "q = (1/9, 1/9, 1/9)", "equivalent_wavevectors": 8, "frequency_cm-1": 63, "speed_km_per_s": 8.2, "lifetime_ps": 72, "percent_of_heat": 12.4}, {"branch": 2, "at": "q = (2/9, 2/9, 0)", "equivalent_wavevectors": 12, "frequency_cm-1": 59, "speed_km_per_s": 4.6, "lifetime_ps": 80, "percent_of_heat": 5.1}, {"branch": 2, "at": "q = (2/9, 0, 0)", "equivalent_wavevectors": 6, "frequency_cm-1": 41, "speed_km_per_s": 4.6, "lifetime_ps": 130, "percent_of_heat": 5.1}, {"branch": 1, "at": "q = (2/9, 0, 0)", "equivalent_wavevectors": 6, "frequency_cm-1": 41, "speed_km_per_s": 4.6, "lifetime_ps": 130, "percent_of_heat": 5.1}, {"branch": 2, "at": "q = (1/3, 1/9, 1/9)", "equivalent_wavevectors": 24, "frequency_cm-1": 64, "speed_km_per_s": 4.1, "lifetime_ps": 50, "percent_of_heat": 4.7}, {"branch": 3, "at": "q = (2/9, 0, 0)", "equivalent_wavevectors": 6, "frequency_cm-1": 64, "speed_km_per_s": 7.3, "lifetime_ps": 47, "percent_of_heat": 4.5}, {"branch": 1, "at": "q = (1/3, 1/9, 1/9)", "equivalent_wavevectors": 24, "frequency_cm-1": 59, "speed_km_per_s": 4.4, "lifetime_ps": 42, "percent_of_heat": 4.5}, {"branch": 3, "at": "q = (1/3, 1/9, 1/9)", "equivalent_wavevectors": 24, "frequency_cm-1": 111, "speed_km_per_s": 7.1, "lifetime_ps": 15, "percent_of_heat": 3.9}], "heat_capacity_weighted_anharmonic_linewidth_percent_of_frequency": 1.7, "cubic_forces_at_classical_thermal_displacements_percent_of_harmonic": 16, "four_phonon_percent_of_heat_carrying_phonons_scattering": 5, "tunnelling_percent_of_conductivity": 3}, "ground_state": {"method": "r²SCAN+U", "program": "dft", "energy_above_hull_meV_per_atom": 44, "magnetic_order": "antiferromagnetic"}, "notes_on_the_results": {"notes": ["The forces are those of the antiferromagnetic state that was calculated, at 0 K. Its spins then have less symmetry than the crystal, so the fit averages the force constants over their domains, and misses the harmonic forces by 3.6%. Heat that the spins carry is left out, and so is their scattering of phonons. That scattering would lower the lattice's part, above all where the spins are disordered. In our test at 300 K, MnF₂, MnO and MnTe, and NiO and Fe₂O₃ with a U, came out at 0.7 to 1.4 times their measured conductivities, but Cr₂O₃ at 3.4 times.", "The conductivity would be 6% higher without four-phonon scattering, and unchanged in the relaxation-time approximation.", "Our own correction for the longest sound waves, which phono3py's mesh samples poorly, gives 16% of the conductivity.", "Tunnelling isn't calculated again for the mean values without four-phonon scattering, with one isotope of each element and in grains, but is held at 0.70 W/(m K).", "By the fitted force constants, the lowest optical mode at Γ is 131 cm⁻¹, with 93% of its kinetic energy on Fe; and the lowest mode of the waves that double the cell, at L, is 100 cm⁻¹, moving the atoms mostly across the wavevector, with 70% of its kinetic energy on Fe and 25% on O.", "A separate calculation of its harmonic spectrum, by frozen waves, found no imaginary mode at its own wavevectors.", "The remaining notes are on the crystal's structure and ground state.", "The crystal lies 44 meV per atom above another structure of this formula, one from the Materials Project in space group P4_122."]}, "run_times": {"this_property": ["Drawing of randomly displaced supercells: 1 s on 4 vCPUs (AMD EPYC).", "r²SCAN+U single point, 26 runs (spin-polarised): from 28 s (84 atoms, 2×2×2 k-mesh) to 3.6 min (140 atoms, 12 k-points) on 16 vCPUs (AMD EPYC), summing to 30 min.", "PBEsol+U single point (28 atoms, 36 k-points, spin-polarised): 21 s on 4 vCPUs (AMD EPYC).", "PBEsol+U single point (28 atoms, 150 k-points, spin-polarised): 21 s on 16 vCPUs (AMD EPYC).", "PBEsol+U relaxation (28 atoms, 36 k-points, spin-polarised, 4 steps): 12 s on 16 vCPUs (AMD EPYC).", "PBEsol+U single point with band energies, 2 runs (28 atoms, 150 k-points, spin-polarised): 19 s (bands at 6 k-points) and 43 s (bands at 64 k-points) on 16 vCPUs (AMD EPYC).", "PBEsol+U DFPT permittivity and Born charges with their ground state (28 atoms, 72 k-points, 96-point k-mesh for the field's response in a reduced basis, spin-polarised): 7.1 min on 16 vCPUs (AMD EPYC).", "phono3py and FourPhonon, phonon Boltzmann transport with three-phonon scattering and randomly sampled four-phonon processes, after a fit of force constants to given forces (14 atoms, 729 three-phonon q-points): 87 s on 16 vCPUs (AMD EPYC).", "Together these used 11 vCPU-hours."]}}